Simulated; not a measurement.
{"formula": "Sr(BH4)2", "space_group": "Pbcn", "property": "large polarons", "method": {"name": "r²SCAN, by Fröhlich's model and Feynman's solution of it, from the band masses, the Born charges and the vibrations at Γ", "program": "dft", "known_error": "In our tests on six simple semiconductors and halides, the electrons' coupling lay within 20% of the value that follows from measurements in five (listed by Devreese, arXiv:cond-mat/0004497) and was half of it in CuCl (whose measured phonon we took from memory), and holes, edges of d or f bands and compounds of Pb, Bi or Po weren't tested."}, "notes": ["Masses are in electron masses, at the polar phonons' energy from each band edge, and α is the Fröhlich coupling. The model leaves out short-range forces, which can trap a carrier whatever its α.", "Here k is in the reciprocal vectors of the cell that is given.", "The remaining notes are on the crystal's structure and ground state.", "The gap in r²SCAN is typically 20 to 30% too narrow, by our tests."], "caution": "Some of these results are doubtful; see the notes after them.", "values": {"electron_frohlich_coupling": 5.05, "electron_polaron_binding_meV": 188, "electron_polaron_mass_m_e": 4.2, "hole_frohlich_coupling": 5.86, "hole_polaron_binding_meV": null, "hole_polaron_mass_m_e": null, "mean_longitudinal_polar_phonon_meV": 35}, "structure": {"cell": {"a": 6.759, "b": 8.523, "c": 7.744}, "sites": [["Sr", "4c", 0, 0.1335, 0.25], ["B", "8d", 0.2105, 0.1529, 0.5765], ["H", "8d", 0.0358, 0.1166, 0.5823], ["H", "8d", 0.2068, 0.3934, 0.2072], ["H", "8d", 0.2079, 0.4044, 0.9513], ["H", "8d", 0.2095, 0.2956, 0.5654]], "relaxed_in": "r²SCAN", "starting_structure": "a calculated one from the Materials Cloud three-dimensional crystals database, as copied in the data set Massive Atomic Diversity"}, "ground_state": {"method": "r²SCAN", "program": "dft", "energy_above_hull_meV_per_atom": 0, "magnetic_order": "none"}, "notes_on_the_results": {"notes": ["ε∞ is 2.60 and ε₀ is too large to be sure of, and 1/ε∞ − 1/ε₀, as a mean over directions, is 0.236. The longitudinal polar modes that screen most lie between 17 and 42 meV.", "Electrons, at a point near k = (0, 0, 0.37): the conductivity mass is 1.0, and α uses ⟨√m⟩² = 1.0. Summed over the polar modes, α is 5.05, and with a mean phonon of 34 meV the length √(ħ/2mω) is 10.3 Å. The polaron is bound by 188 meV, and its mass is 4.2. Another valley at a point near k = (0.38, 0, 0), 0.12 eV further from the gap, is left out.", "Holes, at Γ: the conductivity mass is 1.4, and α uses ⟨√m⟩² = 1.4. Summed over the polar modes, α is 5.86, and with a mean phonon of 35 meV the length √(ħ/2mω) is 8.9 Å. The polaron is bound by 226 meV, and its mass is 8.8. The polaron's binding and mass count as no value, since so strongly coupled a carrier may well trap itself and hop, which a large polaron's model doesn't describe.", "The lowest vibration at Γ, at 41 cm⁻¹, is too near zero to tell whether the crystal would distort."]}, "run_times": {"this_property": ["r²SCAN DFPT Γ-point phonons, permittivity and Born charges with their ground state (44 atoms, 24 k-points, further k-points of its own for the field's response): 36 s on 16 vCPUs (AMD EPYC).", "r²SCAN single point with band energies, 6 runs (44 atoms, 24 k-points): from 5 s to 15 s (both of those: bands at 7 k-points) on 16 vCPUs, summing to 53 s.", "r²SCAN single point with band energies, 2 runs (44 atoms, 24 k-points): 10 s (bands at 1 k-point) and 11 s (bands at 4 k-points) on 4 vCPUs (AMD EPYC).", "Together these used 25 vCPU-minutes."]}}